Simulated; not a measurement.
{"formula": "HoHO", "space_group": "F-43m", "property": "orbital make-up of the electronic states", "method": {"name": "r²SCAN, with Löwdin's projections of the states", "program": "our DFT code", "known_error": "In our tests on 61 crystals, our DFT code and VASP agreed within 0.05 eV on a centre and 1 point on a share nine times in ten, but another choice of orbitals often changes a share by 10 to 60% of itself, and typically moves a centre by 0.1 eV, or by 0.3 for an early metal's d and 0.7 for a metal's p."}, "notes": ["Our DFT code projects the states on free atoms' orbitals, made orthogonal by Löwdin's method, and our own script averages over energy, so counts and shares are approximate.", "A shell's centre is the mean energy of the middle 80% of its filled states, over all its element's atoms, and its marks are the means around their 10% and 90% points. Its count includes its share of the bonds, so a formally empty shell has one too.", "What a shell has below the lowest energy that is counted, as in the 2s bands of N, O and F, is left out, so its count can be short.", "Energies are from the valence-band top, and states are counted down to −12 eV. A shell may have gaps between its marks, so its centre is a mean and needn't be a level. Weight in a distant band can pull a mark far out, and the centre too.", "The shares of the highest filled and the lowest empty state are means over any states that are degenerate with them. Those within 0.3 eV can differ, since a flatter band nearby can outweigh that state.", "The rest of the states lies in shells that aren't named, such as most elements' outer s, or in no orbital, as between the atoms. Most metals' empty p shells aren't projected on, so their neighbours' counts and shares take in part of that weight.", "The d shell of Ho is wide enough to take in part of the neighbours' states, so its weight in the filled states can be too high.", "The remaining notes are on the crystal's structure and ground state.", "Ho is calculated as trivalent, with its 4f electrons held in the core, so their moment and levels are left out. Its PAW file is pslibrary's, regenerated with an added f projector that was set by agreement with VASP.", "The gap in r²SCAN is usually too narrow, but the 4f levels that are left out, above all Pr's and Tb's, can really lie inside a wide gap, and make the real one narrower still."], "structure": {"cell": {"a": 5.232}, "sites": [["Ho", "4a", 0, 0, 0], ["O", "4c", 0.25, 0.25, 0.25], ["H", "4d", 0.75, 0.75, 0.75]], "relaxed_in": "r²SCAN", "starting_structure": "a calculated one from the Open Quantum Materials Database"}, "values": {"filled_shells": {"Ho 5d": {"electrons_per_atom": 1.4, "centre_eV": -2.58, "lower_mark_eV": -4.0, "upper_mark_eV": -0.9}, "O 2p": {"electrons_per_atom": 4.9, "centre_eV": -2.34, "lower_mark_eV": -3.7, "upper_mark_eV": -0.8}, "H 1s": {"electrons_per_atom": 1.2, "centre_eV": -1.85, "lower_mark_eV": -4.1, "upper_mark_eV": -0.2}}, "shares_within_0.3_eV_of_the_valence_band_top_percent": {"O 2p": 51, "H 1s": 37, "Ho 5d": 8, "the rest": 5}, "shares_within_0.3_eV_of_the_conduction_band_bottom_percent": {"Ho 5d": 79, "O 2p": 9, "H 1s": 1, "the rest": 11}, "shares_of_the_highest_filled_state_percent": {"O 2p": 52, "H 1s": 35, "Ho 5d": 8, "the rest": 4}, "shares_of_the_lowest_empty_state_percent": {"Ho 5d": 80, "O 2p": 5, "the rest": 15}}, "ground_state": {"method": "r²SCAN", "program": "our DFT code", "energy_above_hull_meV_per_atom": 0, "magnetic_order_without_4f_moments": "none"}, "run_times": {"this_property": ["Our DFT code, r²SCAN single point with density of states (3 atoms, 8×8×8 k-mesh, 18×18×18 k-mesh for the density of states): 4 s on 4 vCPUs (AMD EPYC)."]}}